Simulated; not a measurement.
{"formula": "RbNaNiP2", "space_group": "Cmcm", "property": "orbital make-up of the electronic states", "method": {"name": "r²SCAN, with Löwdin's projections of the states", "program": "our DFT code", "known_error": "In our tests on 61 crystals, our DFT code and VASP agreed within 0.05 eV on a centre and 1 point on a share nine times in ten, but another choice of orbitals often changes a share by 10 to 60% of itself, and typically moves a centre by 0.1 eV, or by 0.3 for an early metal's d and 0.7 for a metal's p."}, "notes": ["Our DFT code projects the states on free atoms' orbitals, made orthogonal by Löwdin's method, and our own script averages over energy, so counts and shares are approximate.", "A shell's centre is the mean energy of the middle 80% of its filled states, over all its element's atoms, and its marks are the means around their 10% and 90% points. Its count includes its share of the bonds, so a formally empty shell has one too.", "Energies are from the valence-band top, and states are counted down to −12 eV, or −17 for Rb 4p and P 3p. A shell may have gaps between its marks, so its centre is a mean and needn't be a level. Weight in a distant band can pull a mark far out, and the centre too.", "The shares of the highest filled and the lowest empty state are means over any states that are degenerate with them. Those within 0.3 eV can differ, since a flatter band nearby can outweigh that state.", "The rest of the states lies in shells that aren't named, such as most elements' outer s, or in no orbital, as between the atoms. Most metals' empty p shells aren't projected on, so their neighbours' counts and shares take in part of that weight.", "These states are calculated without spin–orbit coupling, which would split Rb 4p."], "values": {"filled_shells": {"Rb 4p": {"electrons_per_atom": 6.0, "centre_eV": -12.36, "lower_mark_eV": -12.7, "upper_mark_eV": -12.2}, "Ni 3d": {"electrons_per_atom": 8.9, "centre_eV": -1.76, "lower_mark_eV": -3.7, "upper_mark_eV": -0.7}, "P 3p": {"electrons_per_atom": 4.0, "centre_eV": -3.44, "lower_mark_eV": -6.8, "upper_mark_eV": -1.0}}, "shares_within_0.3_eV_of_the_valence_band_top_percent": {"Ni 3d": 81, "P 3p": 12, "the rest": 6}, "shares_within_0.3_eV_of_the_conduction_band_bottom_percent": {"P 3p": 62, "Ni 3d": 18, "the rest": 20}, "shares_of_the_highest_filled_state_percent": {"Ni 3d": 86, "P 3p": 11, "the rest": 3}, "shares_of_the_lowest_empty_state_percent": {"P 3p": 63, "Ni 3d": 16, "the rest": 21}}, "structure": {"cell": {"a": 6.559, "b": 12.188, "c": 5.545}, "sites": [["Rb", "4c", 0, 0.396, 0.25], ["Na", "4c", 0, 0.7908, 0.25], ["Ni", "4a", 0, 0, 0], ["P", "8g", 0.1658, 0.1124, 0.25]], "relaxed_in": "r²SCAN", "starting_structure": "a calculated one, made by putting other elements into a structure from the Materials Project or the Crystallography Open Database and relaxing it with the learned potential PET-OMat"}, "ground_state": {"method": "r²SCAN", "program": "our DFT code", "energy_above_hull_meV_per_atom": 0, "magnetic_order": "none"}, "notes_on_the_results": {"notes": ["The highest energy at which Rb 4p holds most of the states is −12.03 eV, and the next band begins 2.90 eV above that.", "The remaining notes are on the crystal's structure and ground state.", "At its size, the gap in r²SCAN is typically 20 to 40% too narrow, by our tests, and can be under half the real one."]}, "run_times": {"this_property": ["Our DFT code, r²SCAN single point with density of states (10 atoms, 150 k-points, 10×10×10 k-mesh for the density of states): 10 s on 16 vCPUs (AMD EPYC)."]}}